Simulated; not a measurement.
{"material": "amorphous SiO₂/largely crystalline HfO₂ with an oxide layer of 75% V and 25% Ca", "family": "dipole layers between amorphous silica and largely crystalline hafnia", "design": {"dopant": "Ca", "codopant": "V", "share": 75}, "added_cations_1e14_per_cm2": {"Ca": 1.81, "V": 5.44}, "method": "Learned potentials made this structure. NEP89 quenched the two films, and PET-MAD relaxed them, and then, with every mass set to 25 u, melted the middle of the stack at 5000 K, held it at 3200 K for 4.5 ps, cooled it to 1400 K in 9 ps and then to 100 K, and relaxed it. r²SCAN at 500 eV (PAW, Γ point, dipole correction) then relaxed it for up to 12 steps, towards 0.12 eV/Å. Atoms tagged 0 stayed where the potentials put them, and those tagged 2 moved as one body. The undoped stacks' and crystalline oxides' values were calculated beforehand in the DFT code, with the same PAW files. A threshold shift is the vacuum step of a blank, which is the same stack with a layer of HfO₂, less this stack's.", "check_against_measurements": "This method missed its check: for six elements, differences between mean shifts were 0.32 V off, where 0.25 was allowed and predicting no change gives 0.44. That supports a large change's direction, and not its size. The other quantities are unchecked. No measured shift was compared for Ca. No measured shift was compared for V.", "limits": "There is no silicon channel, gate metal or fixed charge, and the layer was put at the interface by hand. The potentials have no explicit long-range electrostatics. PET-MAD's energies favour large dipoles more than r²SCAN's do, so it probably exaggerates differences between layers. The slab's free faces can set its gap. The melt's height is fixed by an assumed volume for each oxide, which the added thickness mostly repeats.", "note": "This is one small glass. Its step scatters from glass to glass by 0.6 to 1.2 V, depending on the layer, so only the mean of many is a prediction. A state's shares are as the DFT code divides it among the atoms, and another division would give other shares.", "zero_of_the_shifts": "The blank only adds HfO₂ to HfO₂, which should shift nothing, yet its vacuum step lies 0.26 ± 0.05 V from that of the stack with no layer, for an unknown cause. So the zero of these shifts is unsure by about that much, and those from the blank were mostly more negative than the measured ones.", "threshold_shift_of_all_cells_V": {"mean": -0.392, "standard_error": 0.072, "cells": 125, "mean_from_the_stack_with_no_layer": -0.116}, "r2SCAN": {"vacuum_step_hafnia_less_silica_eV": -0.349, "slab_gap_eV": 2.195, "highest_filled_state_shares": {"O": 0.95, "Si": 0.0, "Hf": 0.05, "V": 0.0, "Ca": 0.0}, "lowest_empty_state_shares": {"O": 0.26, "Si": 0.01, "Hf": 0.01, "V": 0.72, "Ca": 0.0}, "threshold_shift_V": -0.425, "largest_force_left_eV_per_angstrom": 0.079, "dopants": {"Ca": {"effective_coordination_number": 5.28, "oxygen_bond_angstrom": 2.365, "share_of_its_oxygens_on_Si": 0.18, "share_of_its_oxygens_on_Hf": 0.55}, "V": {"effective_coordination_number": 3.87, "oxygen_bond_angstrom": 1.724, "share_of_its_oxygens_on_Si": 0.14, "share_of_its_oxygens_on_Hf": 0.45}}, "Si_O_Si_bridges": 46, "oxygens_on_one_Si": 4, "O_O_bonds": 0}, "structure_from_the_learned_potentials": {"cell_angstrom": [10.5, 10.5, 30.0], "elements": "O O O O O O Si O O O O Si O Si O O O O O O Si Si O O O Si O O Si Si O O Si O O O Si Si O O O Si O Si O Si O O O O O Si Si Si O O Si Si O Si O Si O Si O O O Si O O O Si O O O Hf O O O Hf Hf Hf O O O Hf Hf O O O O O O O O O O O Hf O O Hf O Hf O Hf O O Hf Hf O O Hf O O Hf Hf Hf O O O O O Hf Hf Hf O O O O O O Hf O O O Hf Hf O O Hf Hf O O O O V O O V O O O V O O O O Ca O O O O O V V O Ca V", "tags": "1000110101101101010001000110101111010011010010111001100011011011001000101211222212112122121222211111122121122121211221122221211112122112111222121111111111111111111111111", "positions_angstrom": [[0.405, 5.804, 13.223], [0.661, 9.747, 8.33], [6.392, 0.08, 6.065], [7.056, 6.276, 7.954], [9.344, 1.335, 12.007], [6.603, 4.321, 9.781], [3.548, 4.322, 8.576], [8.12, 1.856, 16.094], [1.014, 5.761, 5.707], [1.998, 7.952, 9.46], [5.509, 8.836, 13.191], [2.032, 4.522, 6.006], [4.283, 6.956, 11.782], [6.577, 9.336, 10.087], [0.21, 8.219, 6.212], [8.674, 2.069, 9.606], [8.786, 9.761, 7.054], [3.609, 5.407, 9.759], [6.623, 9.384, 8.479], [3.448, 2.837, 9.224], [7.683, 5.137, 8.885], [4.452, 8.56, 12.002], [4.848, 4.446, 7.607], [6.923, 8.059, 6.129], [3.56, 4.6, 5.354], [0.658, 6.97, 9.54], [4.944, 4.287, 11.724], [0.083, 6.417, 8.118], [1.834, 9.616, 9.403], [8.781, 2.547, 8.079], [7.298, 7.986, 10.578], [2.624, 4.957, 12.225], [1.552, 9.8, 12.334], [3.097, 9.331, 12.427], [0.452, 0.403, 5.951], [0.533, 3.38, 12.128], [10.4, 6.648, 6.508], [6.131, 1.59, 6.632], [0.821, 5.694, 10.562], [7.228, 3.94, 17.527], [1.228, 3.154, 5.557], [1.044, 4.925, 11.988], [7.602, 1.926, 7.191], [0.953, 1.858, 6.518], [9.981, 7.914, 10.161], [5.069, 4.354, 6.0], [8.575, 5.798, 10.082], [5.058, 9.232, 10.646], [6.989, 2.502, 11.616], [2.431, 1.623, 7.127], [10.278, 2.245, 7.572], [0.109, 1.936, 12.824], [8.097, 1.487, 10.996], [3.51, 1.493, 8.319], [5.62, 2.829, 5.68], [5.017, 1.381, 7.785], [8.677, 7.23, 10.84], [6.484, 4.014, 11.372], [8.871, 6.285, 6.022], [3.884, 5.446, 11.36], [1.198, 10.071, 10.794], [7.275, 6.494, 6.363], [8.934, 7.243, 12.438], [10.243, 7.334, 13.397], [2.263, 4.556, 7.618], [8.531, 4.134, 7.947], [7.366, 0.086, 10.729], [10.399, 9.663, 6.884], [6.222, 5.468, 5.608], [3.064, 0.186, 9.129], [0.69, 8.565, 12.932], [7.186, 9.444, 6.944], [5.288, 2.296, 16.264], [4.0, 10.227, 24.634], [0.344, 9.083, 20.89], [9.243, 7.751, 20.379], [9.236, 2.581, 22.632], [7.496, 7.787, 24.588], [7.502, 10.23, 24.637], [5.747, 3.828, 24.216], [3.95, 5.462, 19.289], [7.499, 1.17, 23.111], [0.12, 2.537, 16.866], [3.915, 4.086, 20.785], [3.998, 2.534, 24.584], [0.207, 8.065, 16.716], [4.002, 6.415, 23.111], [9.249, 0.051, 22.823], [8.33, 4.622, 14.901], [3.997, 4.978, 24.642], [0.531, 1.296, 21.016], [2.242, 2.574, 22.631], [0.502, 4.974, 24.646], [9.244, 7.828, 22.631], [5.751, 0.052, 22.819], [6.655, 0.358, 17.502], [7.45, 1.43, 21.04], [4.945, 7.364, 18.631], [0.617, 5.199, 19.03], [2.097, 8.432, 16.592], [10.185, 8.602, 18.568], [5.752, 9.08, 24.209], [5.745, 2.578, 22.628], [0.596, 10.475, 19.378], [7.497, 4.979, 24.646], [9.383, 2.588, 20.476], [2.308, 6.708, 18.887], [0.492, 2.532, 24.587], [9.246, 3.829, 24.221], [7.195, 0.243, 19.424], [5.751, 5.299, 22.827], [5.915, 2.08, 18.953], [7.499, 6.418, 23.116], [3.982, 6.88, 20.947], [2.572, 4.098, 15.176], [2.253, 9.076, 24.209], [0.503, 6.412, 23.114], [5.702, 3.11, 20.647], [4.119, 5.359, 17.15], [2.258, 7.824, 22.624], [7.492, 2.536, 24.589], [4.006, 7.785, 24.582], [9.25, 5.302, 22.834], [2.263, 2.721, 20.464], [3.999, 1.166, 23.109], [2.072, 7.924, 20.504], [0.45, 6.496, 20.716], [5.464, 9.796, 20.074], [9.443, 3.88, 18.821], [0.508, 7.783, 24.581], [2.451, 9.443, 19.376], [2.251, 5.296, 22.824], [9.25, 9.081, 24.214], [0.525, 3.818, 20.693], [2.311, 4.168, 18.882], [0.5, 10.223, 24.64], [5.868, 7.898, 20.383], [3.77, 7.487, 16.92], [4.023, 1.586, 20.933], [2.247, 0.048, 22.82], [0.498, 1.164, 23.114], [2.248, 3.828, 24.216], [7.487, 6.792, 21.078], [5.752, 7.827, 22.624], [9.928, 7.469, 14.947], [8.603, 6.247, 18.867], [6.222, 8.546, 14.772], [9.21, 0.943, 19.177], [0.331, 6.044, 17.17], [3.941, 4.939, 15.444], [7.728, 3.865, 20.563], [7.27, 4.988, 12.425], [1.959, 1.44, 18.935], [9.816, 1.456, 15.962], [3.651, 6.547, 15.018], [10.218, 2.276, 14.353], [5.519, 4.477, 14.64], [7.727, 8.867, 19.744], [4.011, 0.49, 18.832], [5.079, 8.72, 16.086], [5.918, 4.92, 19.471], [1.238, 0.761, 12.98], [10.287, 10.35, 16.353], [7.433, 9.533, 14.968], [6.621, 2.091, 17.107], [7.028, 5.236, 14.174], [6.875, 6.877, 14.704], [0.159, 4.508, 15.445], [7.787, 4.735, 18.931]]}, "structure_after_r2SCAN": {"cell_angstrom": [10.5, 10.5, 30.0], "elements": "O O O O O O Si O O O O Si O Si O O O O O O Si Si O O O Si O O Si Si O O Si O O O Si Si O O O Si O Si O Si O O O O O Si Si Si O O Si Si O Si O Si O Si O O O Si O O O Si O O O Hf O O O Hf Hf Hf O O O Hf Hf O O O O O O O O O O O Hf O O Hf O Hf O Hf O O Hf Hf O O Hf O O Hf Hf Hf O O O O O Hf Hf Hf O O O O O O Hf O O O Hf Hf O O Hf Hf O O O O V O O V O O O V O O O O Ca O O O O O V V O Ca V", "tags": "1000110101101101010001000110101111010011010010111001100011011011001000101211222212112122121222211111122121122121211221122221211112122112111222121111111111111111111111111", "positions_angstrom": [[0.442, 5.847, 13.229], [0.661, 9.747, 8.33], [6.392, 0.08, 6.065], [7.056, 6.276, 7.954], [9.367, 1.388, 12.017], [6.611, 4.326, 9.788], [3.548, 4.322, 8.576], [8.183, 1.91, 16.106], [1.014, 5.761, 5.707], [2.003, 7.957, 9.453], [5.498, 8.874, 13.212], [2.032, 4.522, 6.006], [4.337, 6.988, 11.747], [6.609, 9.344, 10.091], [0.21, 8.219, 6.212], [8.688, 2.081, 9.607], [8.786, 9.761, 7.054], [3.623, 5.414, 9.752], [6.623, 9.384, 8.479], [3.448, 2.837, 9.224], [7.683, 5.137, 8.885], [4.479, 8.592, 11.998], [4.848, 4.446, 7.607], [6.923, 8.059, 6.129], [3.56, 4.6, 5.354], [0.661, 6.98, 9.536], [4.964, 4.313, 11.731], [0.083, 6.417, 8.118], [1.834, 9.618, 9.399], [8.781, 2.547, 8.079], [7.308, 7.983, 10.582], [2.654, 5.024, 12.224], [1.559, 9.826, 12.317], [3.098, 9.334, 12.378], [0.452, 0.403, 5.951], [0.581, 3.415, 12.119], [10.4, 6.648, 6.508], [6.131, 1.59, 6.632], [0.83, 5.71, 10.56], [7.248, 3.976, 17.523], [1.228, 3.154, 5.557], [1.075, 4.965, 11.994], [7.602, 1.926, 7.191], [0.953, 1.858, 6.518], [9.982, 7.922, 10.149], [5.069, 4.354, 6.0], [8.584, 5.801, 10.075], [5.093, 9.278, 10.653], [6.98, 2.487, 11.599], [2.431, 1.623, 7.127], [10.278, 2.245, 7.572], [0.144, 1.98, 12.824], [8.12, 1.498, 11.0], [3.51, 1.493, 8.319], [5.62, 2.829, 5.68], [5.017, 1.381, 7.785], [8.689, 7.229, 10.841], [6.5, 4.01, 11.382], [8.871, 6.285, 6.022], [3.918, 5.479, 11.351], [1.184, 10.08, 10.779], [7.275, 6.494, 6.363], [8.961, 7.246, 12.436], [10.261, 7.368, 13.407], [2.263, 4.556, 7.618], [8.531, 4.134, 7.947], [7.433, 0.075, 10.723], [10.399, 9.663, 6.884], [6.222, 5.468, 5.608], [3.064, 0.186, 9.129], [0.693, 8.602, 12.92], [7.186, 9.444, 6.944], [5.351, 2.327, 16.215], [4.0, 10.317, 24.657], [0.342, 9.151, 20.913], [9.24, 7.822, 20.403], [9.237, 2.67, 22.656], [7.497, 7.877, 24.612], [7.502, 10.319, 24.66], [5.748, 3.918, 24.24], [3.97, 5.523, 19.343], [7.499, 1.259, 23.135], [0.195, 2.584, 16.868], [3.937, 4.15, 20.827], [3.998, 2.624, 24.607], [0.238, 8.084, 16.752], [4.003, 6.504, 23.134], [9.25, 0.14, 22.846], [8.39, 4.68, 14.926], [3.997, 5.067, 24.665], [0.537, 1.377, 21.04], [2.243, 2.664, 22.654], [0.503, 5.064, 24.67], [9.245, 7.918, 22.654], [5.752, 0.141, 22.842], [6.695, 0.415, 17.5], [7.445, 1.519, 21.051], [4.972, 7.418, 18.659], [0.636, 5.246, 19.064], [2.126, 8.452, 16.597], [10.215, 8.658, 18.579], [5.752, 9.169, 24.232], [5.746, 2.667, 22.652], [0.601, 10.55, 19.422], [7.498, 5.068, 24.669], [9.384, 2.67, 20.499], [2.332, 6.772, 18.894], [0.493, 2.622, 24.61], [9.247, 3.918, 24.244], [7.216, 0.319, 19.433], [5.751, 5.388, 22.85], [5.933, 2.131, 18.946], [7.5, 6.507, 23.14], [3.988, 6.957, 20.966], [2.632, 4.154, 15.182], [2.253, 9.166, 24.232], [0.503, 6.501, 23.137], [5.726, 3.158, 20.658], [4.138, 5.395, 17.184], [2.259, 7.913, 22.648], [7.492, 2.625, 24.612], [4.007, 7.874, 24.605], [9.251, 5.392, 22.857], [2.282, 2.791, 20.497], [3.999, 1.255, 23.132], [2.071, 7.986, 20.522], [0.446, 6.568, 20.71], [5.488, 9.874, 20.085], [9.454, 3.96, 18.844], [0.508, 7.872, 24.604], [2.459, 9.508, 19.412], [2.251, 5.386, 22.847], [9.25, 9.17, 24.237], [0.536, 3.896, 20.714], [2.336, 4.231, 18.921], [0.501, 10.313, 24.663], [5.88, 7.985, 20.415], [3.802, 7.523, 16.953], [4.036, 1.652, 20.941], [2.248, 0.138, 22.844], [0.499, 1.254, 23.137], [2.249, 3.917, 24.24], [7.494, 6.862, 21.09], [5.752, 7.916, 22.648], [9.955, 7.522, 14.954], [8.558, 6.324, 18.832], [6.26, 8.593, 14.777], [9.224, 1.022, 19.196], [0.36, 6.078, 17.181], [4.002, 4.983, 15.48], [7.739, 3.949, 20.571], [7.316, 4.961, 12.431], [1.964, 1.505, 18.97], [9.87, 1.504, 15.976], [3.719, 6.59, 15.045], [10.27, 2.319, 14.353], [5.596, 4.539, 14.68], [7.748, 8.949, 19.761], [4.012, 0.551, 18.862], [5.155, 8.73, 16.115], [5.926, 4.959, 19.469], [1.273, 0.799, 12.95], [10.327, 10.4, 16.349], [7.452, 9.61, 14.942], [6.658, 2.141, 17.099], [7.092, 5.275, 14.177], [6.939, 6.936, 14.651], [0.22, 4.535, 15.48], [7.781, 4.802, 18.929]]}, "run_times": ["melt and quench of 2 cells with the learned potential PET-MAD, 64 runs (169 atoms): 3,159 to 12,857 s each on 4 vCPUs (AMD EPYC, Intel Xeon).", "r²SCAN relaxation, 128 runs (169 atoms): 112 to 1,063 s each on 16 vCPUs (AMD EPYC, Intel Xeon).", "HSE06 single point, 4 runs (169 atoms): 953 to 1,256 s each on 16 vCPUs (AMD EPYC, Intel Xeon)."]}